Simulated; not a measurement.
{"material": "amorphous In₄₆Al₃₅Sn₁₁Zn₈ oxide", "nominal_atomic_percent": {"Al": 13.92, "In": 18.29, "O": 60.24, "Sn": 4.37, "Zn": 3.18}, "how_its_cells_were_made": "The learned potential PET-MAD-S 1.6 cooled 6 melts of about 99 atoms (starting temperature 3400 to 3700 K) at 76 to 82 K/ps, with its pressure corrected to DFT's, to 45% of their starting temperature, and then to 300 K in a few ps. VASP, in r²SCAN+rVV10 without spin, then relaxed each glass's atoms and volume at 0 K. Springs kept the hot anions from pairing. So fast a quench leaves more disorder than a real glass has, and the composition may really crystallise or unmix.", "cell": "Number 3 of 6. One cell's values scatter about the glass's.", "atoms_in_the_cell": {"Al": 14, "In": 18, "O": 59, "Sn": 4, "Zn": 3}, "structure": {"method": "A learned potential's quench, last relaxed in r²SCAN+rVV10 by our DFT code.", "cubic_cell_side_angstrom": 10.623, "positions_angstrom": {"Al": [[3.32, 8.05, 8.37], [2.97, 5.74, 3.53], [2.87, 4.83, 0.26], [7.47, 5.57, 3.54], [6.84, 1.17, 3.78], [0.02, 4.9, 10.5], [3.02, 0.08, 8.4], [10.55, 5.6, 3.67], [0.45, 8.61, 8.33], [3.34, 3.23, 5.51], [8.02, 6.61, 9.98], [5.64, 9.24, 6.92], [3.47, 4.84, 8.12], [3.42, 2.07, 10.52]], "In": [[9.8, 0.21, 2.87], [10.6, 7.72, 1.11], [1.2, 2.79, 2.46], [1.28, 5.89, 6.58], [5.85, 8.67, 9.98], [1.49, 0.61, 5.59], [7.42, 8.73, 4.14], [8.61, 3.23, 1.77], [5.81, 0.63, 1.25], [4.68, 3.56, 2.47], [6.34, 3.86, 6.25], [9.02, 10.27, 6.32], [5.96, 4.32, 10.05], [5.63, 1.28, 7.8], [0.85, 2.29, 8.71], [1.38, 8.49, 3.93], [8.68, 6.36, 6.72], [8.8, 10.25, 9.9]], "O": [[7.92, 5.6, 8.53], [3.68, 0.58, 1.26], [6.57, 3.08, 8.35], [2.63, 3.51, 9.4], [9.99, 2.32, 3.43], [10.5, 3.49, 0.93], [9.89, 9.86, 8.1], [2.68, 6.46, 8.03], [4.29, 10.31, 7.15], [3.44, 9.25, 9.72], [7.25, 7.17, 2.85], [8.99, 4.78, 3.22], [5.69, 8.36, 5.44], [6.69, 0.02, 10.11], [0.11, 9.94, 4.72], [1.87, 8.46, 1.89], [7.39, 2.64, 4.73], [1.13, 0.62, 2.1], [4.21, 1.2, 9.21], [8.23, 0.09, 4.38], [9.41, 1.68, 9.21], [4.88, 5.19, 6.98], [10.52, 7.09, 7.56], [5.17, 1.76, 3.3], [2.08, 1.25, 7.4], [6.04, 10.12, 3.27], [7.93, 8.3, 9.58], [9.35, 9.58, 1.28], [7.65, 1.44, 2.14], [4.78, 2.46, 6.2], [3.9, 4.4, 4.29], [6.43, 6.36, 0.12], [1.44, 5.79, 0.22], [10.18, 1.61, 6.24], [4.4, 7.0, 3.67], [2.07, 6.73, 4.8], [1.9, 0.9, 9.96], [4.21, 5.28, 9.73], [7.91, 3.89, 10.59], [7.06, 5.66, 5.25], [9.46, 6.2, 0.25], [5.08, 8.55, 1.25], [1.4, 4.84, 3.14], [10.37, 7.26, 3.18], [3.75, 5.53, 1.76], [2.9, 9.94, 4.36], [0.69, 8.82, 10.09], [2.83, 3.21, 1.25], [2.35, 2.16, 4.41], [10.28, 5.08, 5.38], [5.17, 2.7, 0.53], [6.97, 10.42, 7.08], [8.55, 8.2, 5.79], [5.12, 8.01, 8.12], [8.48, 3.9, 6.77], [2.41, 4.12, 6.74], [10.47, 4.2, 8.86], [6.34, 4.8, 2.45], [2.02, 9.1, 7.66]], "Sn": [[9.35, 3.08, 5.18], [8.57, 3.45, 8.74], [2.12, 9.97, 0.61], [5.45, 6.73, 1.88]], "Zn": [[5.13, 6.49, 5.58], [3.4, 0.82, 3.23], [4.52, 8.99, 3.91]]}}, "density": {"method": "The volume that VASP's r²SCAN+rVV10 gave after the learned potential's quench.", "known_error": "It was 4% from the measured density (root mean square) in 45 oxide glasses and dense films.", "g_per_cm3": 5.62}, "thermal_conductivity": {"method": "Calculated by the harmonic theory of Allen and Feldman, in r²SCAN+rVV10 without spin, by our plane-wave PAW DFT code. That relaxed the cell's atoms again at its volume, to 0.003 eV/Å, and found its force constants by perturbation theory, at 500 eV and Γ. They were interpolated to 4×4×4 wavevectors, with the long-ranged forces of the Born charges. A mode's diffusivity sums its couplings to the others by the heat flux, and we gave that sum's delta function a Gaussian's standard deviation of 1.2 meV, which is four spacings of the lower half of the modes. The modes have Bose–Einstein statistics, and the structure is frozen at every temperature. Anharmonicity, the long free paths of sound waves, any electrons' heat and a film's interfaces are left out.", "known_error": "It usually reads low, and it failed its check on films. For about 55 bulk oxide glasses at room temperature, it gave a median 0.8 of the measured value, and 0.65 to 1.1 for eight in ten. About a quarter of those were measured as diffusivities, which we multiplied by our own heat capacities. For 19 oxide and nitride films the median was 0.8 too, but that range was 0.5 to 1.6, and it predicted the changes between one laboratory's films no better than assuming none. In–Zn and In–Ga–Zn oxides read 0.45 to 0.75, and no oxide of Hf or Zr could be checked. Other temperatures are nearly unchecked, and the cold values can be much lower still, as Si₃N₄'s was at 100 K.", "at_300_k_w_per_m_k": 0.771, "along_x_y_and_z_at_300_k_w_per_m_k": [0.778, 0.783, 0.752], "by_temperature_w_per_m_k": {"100 K": 0.39, "150 K": 0.534, "200 K": 0.64, "250 K": 0.716, "300 K": 0.771, "400 K": 0.84, "500 K": 0.879, "600 K": 0.902}}, "dielectric_response": {"method": "Perturbation theory in r²SCAN+rVV10 by our DFT code, on a shifted 2×2×2 mesh, with the ions' part from the harmonic modes at Γ. One soft mode can dominate that part in a cell.", "known_error": "These weren't themselves checked against measurements. In 356 oxide cells both constants were a median 2% above those of a method in VASP, whose static constant erred by about 25% against measured oxides. That one was 1.6 to 1.8 times too high for five of nine films with much La or Zr, and only 0.4 to 0.6 of the four highest measured constants, those of Nb₂O₅, SrTa₂O₆, LaLuO₃ and a bismuth borate.", "electronic_dielectric_constant": 3.81, "static_dielectric_constant": 12.6, "mean_born_charges_e": {"Al": 2.81, "In": 3.23, "O": -2.03, "Sn": 3.93, "Zn": 2.15}}, "run_times": ["r²SCAN+rVV10 relaxation, perturbation theory with a field and Allen–Feldman sums in our DFT code (98 atoms): 476 s on 16 vCPUs (AMD EPYC)."]}